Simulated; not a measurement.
{"formula": "LaPtGa2Si", "space_group": "I4mm", "property": "relaxed structure and formation energy", "method": {"name": "r²SCAN", "program": "dft", "known_error": "On alloys and other crystals with few anions or none in our tests, it missed measured formation enthalpies by 0.05 eV per atom and volumes by 1.5% on average. Its competing phases and elements may have used one too. Put on one zero, their energies agreed within 0.13 meV per atom in nine of ten, but about one magnetic run in fifty ended in another state."}, "notes": ["A learned potential took the relaxation's first steps, and DFT finished it. No distortion of lower symmetry was looked for, except any that an order of spins or orbitals brings, so the crystal may be unstable against one.", "The values with spin–orbit coupling rest on a further run, with no atom moved. All the others leave it out.", "The hull is built from a list of measured and predicted phases of these elements, in the same method. Most of those were relaxed by a learned potential and then loosely by DFT, which in a few left the potential's cell as it was.", "In our tests the cohesive energies of 22 transition metals missed by 0.4 eV per atom on average, and a compound carries its elements' errors in proportion.", "The states at the Fermi level are averaged over about 0.1 eV.", "The formation energy is relative to double hcp La, fcc Pt, α-Ga and diamond Si.", "Our list of phases has no other structure of this formula, so none was compared."], "values": {"formation_energy_eV_per_atom": -0.932, "energy_above_hull_meV_per_atom": 0, "cohesive_energy_eV_per_atom": 4.92, "band_gap_eV": 0.0, "states_at_fermi_level_per_eV_per_atom": 0.28, "unenhanced_sommerfeld_coefficient_mJ_per_K2_per_mol_of_atoms": 0.66, "density_g_per_cm3": 8.54, "volume_Å3_per_atom": 19.51, "magnetic_order": "none", "formation_energy_with_spin_orbit_eV_per_atom": -0.926, "band_gap_with_spin_orbit_eV": 0.0, "states_at_fermi_level_with_spin_orbit_per_eV_per_atom": 0.29, "dimensions_of_bonding": 3, "is_polar": true, "nearest_neighbours_Å": {"Pt–Si": 2.34, "Pt–Ga": 2.5, "La–Si": 3.18}, "neighbours": {"La": "4 Si at 3.18 Å, 8 Ga (4 at 3.27 and 4 at 3.50 Å) and 4 Pt at 3.41 Å", "Pt": "1 Si at 2.34 Å, 4 Ga at 2.50 Å and 4 La at 3.41 Å", "Ga": "2 Pt at 2.50 Å, 2 Si at 2.70 Å, 4 Ga at 3.06 Å and 4 La (2 at 3.27 and 2 at 3.50 Å) [distorted cuboctahedron]", "Si": "1 Pt at 2.34 Å, 4 Ga at 2.70 Å and 4 La at 3.18 Å"}, "lowest_mixture_of_other_formulas": [{"formula": "LaPtSi2", "space_group": "Cmcm", "share_of_atoms": 0.4, "formation_energy_eV_per_atom": -1.101, "structure_is_from": "the Materials Project"}, {"formula": "LaPtGa3", "space_group": "Cmcm", "share_of_atoms": 0.333, "formation_energy_eV_per_atom": -0.922, "structure_is_by_analogy": true}, {"formula": "LaPtGa6", "space_group": "P4/mmm", "share_of_atoms": 0.267, "formation_energy_eV_per_atom": -0.648, "structure_is_by_analogy": true}], "energy_above_that_mixture_meV_per_atom": -11}, "structure": {"cell": {"a": 4.332, "c": 10.399}, "sites": [["La", "2a", 0, 0, 0], ["Pt", "2a", 0, 0, 0.3558], ["Ga", "4b", 0, 0.5, 0.2358], ["Si", "2a", 0, 0, 0.581]], "relaxed_in": "r²SCAN", "before_relaxation": {"source": "a guess, made by putting other elements into another crystal's structure, and relaxing or resizing it with learned potentials", "space_group": "I4mm", "cell": {"a": 4.337, "c": 10.321}, "sites": [["La", "2a", 0, 0, 0], ["Pt", "2a", 0, 0, 0.3583], ["Ga", "4b", 0, 0.5, 0.237], ["Si", "2a", 0, 0, 0.5861]]}}, "notes_on_the_results": {"notes": ["The relaxed crystal is itself among the listed phases, one built by analogy with a form of LaPtAl₂Si.", "No lower state came from starting with parallel spins."]}, "run_times": {"relaxation_and_ground_state": ["The learned potential PET-MAD, first guess at the structure, which DFT may not use (5 atoms): 16 s on 4 vCPUs (Intel Xeon).", "r²SCAN single point, 5 runs (5 atoms): from 9 s (400 k-points, light settings) to 14 s (864 k-points) on 4 vCPUs (AMD EPYC), summing to 53 s.", "r²SCAN relaxation (5 atoms, 400 k-points, 5 steps): 15 s on 4 vCPUs (AMD EPYC).", "r²SCAN single point with band energies (5 atoms, 512 k-points, bands at 199 k-points): 19 s on 4 vCPUs (AMD EPYC).", "r²SCAN single point with density of states (5 atoms, 243 k-points, 1,944-point k-mesh for the density of states): 16 s on 4 vCPUs (AMD EPYC).", "r²SCAN+SOC single point with density of states (5 atoms, 243 k-points, 1,944-point k-mesh for the density of states): 18 s on 16 vCPUs (AMD EPYC).", "Together these used 13 vCPU-minutes."]}}